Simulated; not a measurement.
{"formula": "ZnIn2Te2S2", "space_group": "P1", "property": "band gap under pressure", "method": {"name": "r²SCAN+rVV10, from cells of slightly less and more volume with the shape and atoms relaxed, at 0 K", "program": "dft", "known_error": "In our tests of r²SCAN on nine mostly stiff crystals without moments, the gap's dE/d ln V was on average 1.0 eV from the measured one and its dE/dP 7 meV per GPa, though a soft crystal's error per GPa can be many times that."}, "notes": ["The slopes leave out spin–orbit coupling, which can change them.", "The remaining notes are on the crystal's structure and ground state.", "The gap in r²SCAN+rVV10 is typically 20 to 30% too narrow, by our tests."], "structure": {"cell": {"a": 5.654, "b": 5.936, "c": 7.127, "alpha": 67.29, "beta": 66.62, "gamma": 89.88}, "sites": [["Zn", "1a", 0, 0, 0], ["In", "1a", 0.2737, 0.7733, 0.5093], ["In", "1a", 0.4928, 0.5381, 0.0169], ["Te", "1a", 0.063, 0.1518, 0.2833], ["Te", "1a", 0.8631, 0.3711, 0.7302], ["S", "1a", 0.3731, 0.9038, 0.7688], ["S", "1a", 0.6528, 0.6617, 0.2485]], "relaxed_in": "r²SCAN+rVV10", "starting_structure": "a calculated one from the Open Quantum Materials Database"}, "values": {"gap_slope_with_pressure_meV_per_GPa": 44.4, "gap_slope_with_log_volume_eV": -1.59, "least_direct_gap_slope_with_log_volume_eV": -1.59, "hydrostatic_bulk_modulus_GPa": 35.9}, "ground_state": {"method": "r²SCAN+rVV10", "program": "dft", "energy_above_hull_meV_per_atom": 46, "band_gap_eV": 1.38, "band_gap_with_spin_orbit_eV": 1.31, "magnetic_order": "none"}, "notes_on_the_results": {"notes": ["With 2% less and more volume (steps of 0.02 in ln V), and the shape and atoms relaxed, the pressure changes by +0.75 and −0.68 GPa, which is a bulk modulus of 35.9 GPa. Each 1% of volume changes a by 0.40%, b by 0.30% and c by 0.25%, and the angles too.", "The r²SCAN+rVV10 gap changes by +30 meV when squeezed and by −34 meV when stretched, so dE/d ln V is −1.59 eV and dE/dP is 44.4 meV per GPa.", "The gap stays direct, so the least direct gap has nearly the same slope."]}, "run_times": {"this_property": ["r²SCAN+rVV10 relaxation in a fixed cell, 9 runs (7 atoms, 245 k-points): from 19 s (3 steps) to 40 s (5 steps) on 16 vCPUs (AMD EPYC), summing to 4.5 min.", "r²SCAN+rVV10 single point with band energies, 3 runs (7 atoms, bands at 96 k-points): from 9 s (48 k-points) to 13 s (4×4×4 k-mesh) on 16 vCPUs (AMD EPYC), summing to 32 s.", "Together these used 81 vCPU-minutes."]}}